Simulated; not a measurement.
{"formula": "TlSrRhF6", "space_group": "Imma", "property": "band gap", "method": {"name": "HSE06, without phonons or spin–orbit coupling, but for the values that name the coupling", "program": "dft", "known_error": "In our tests on 13 compounds of Ru, Rh or Os without moments, to which it gave under 2.3 eV, HSE06's gap was always wider than the measured one, by 0.35 eV on average."}, "notes": ["If this gap lies between the filled and the empty d levels of Rh, excitations within that shell can absorb light far below it.", "The change that spin–orbit coupling makes to the gap is from HSE06 made self-consistent with it.", "In our tests on five halides of Tl or Pb, HSE06's gap with the coupling was 0.4 to 1.0 eV narrower than the measured one.", "Coordinates of k are in the reciprocal axes of the conventional cell."], "structure": {"cell": {"a": 7.346, "b": 8.062, "c": 10.205}, "sites": [["Tl", "4e", 0, 0.25, 0.5983], ["Sr", "4a", 0, 0, 0], ["Rh", "4c", 0.25, 0.25, 0.25], ["F", "4e", 0, 0.25, 0.1744], ["F", "4e", 0, 0.25, 0.8772], ["F", "16j", 0.2095, 0.077, 0.3834]], "relaxed_in": "r²SCAN", "starting_structure": "a calculated one from the Alexandria database"}, "values": {"band_gap_eV": 3.05, "gap_type": "indirect", "valence_top_at": "zone-boundary point k = (0, 0, 1)", "conduction_bottom_at": "Γ", "least_direct_gap_eV": 3.22, "least_direct_gap_at": "zone-boundary point k = (0, 0, 1)", "band_gap_with_spin_orbit_eV": 3.07, "least_direct_gap_with_spin_orbit_eV": 3.23}, "ground_state": {"method": "r²SCAN", "program": "dft", "energy_above_hull_meV_per_atom": 41, "band_gap_eV": 1.38, "band_gap_with_spin_orbit_eV": 1.38, "magnetic_order": "none"}, "run_times": {"this_property": ["HSE06 single point, 2 runs (18 atoms): 18 s (16 k-points) and 27 s (4×4×4 k-mesh) on 16 vCPUs (Intel Xeon).", "HSE06+SOC single point (18 atoms, 16 k-points): 59 s on 16 vCPUs (Intel Xeon).", "Together these used 28 vCPU-minutes."]}}